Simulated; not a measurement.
{"formula": "AuOCl", "space_group": "R-3", "property": "lattice thermal conductivity", "of": {"temperature_K": 300}, "method": {"name": "the phonons' Boltzmann equation with three-phonon, four-phonon and isotope scattering, and wave-like tunnelling between branches, on forces from r²SCAN", "program": "The DFT code, phono3py 4.13 and FourPhonon 1.3, with our own scripts for the force constants", "known_error": "In our test of r²SCAN near 300 K on 44 crystals that are bonded in three dimensions, it lay typically 13% above single crystals' measured values and 50% above polycrystals', and one in ten was off by a factor of 2."}, "notes": ["The conductivity is a mean over directions, for the perfect lattice as it is at 0 K, whether or not that survives to this temperature.", "The force constants were fitted to the forces in 78 randomly displaced supercells, with Born charges found by perturbation theory with r²SCAN.", "The strongest bonds set the cubic forces' share, which says little of a loosely held atom.", "The carriers' medians are weighted by the heat that each mode carries, and that of the free path needn't be the product of the other two. These medians follow whichever modes still carry the heat, so more scattering can raise them.", "Branches are counted from the lowest at each wavevector.", "The phonons' mesh has 243 wavevectors, and a listed mode's share of the heat is that of all its equivalent wavevectors together. The modes nearest Γ also stand for the longer waves that the mesh misses, so their shares, and those of the lowest frequencies, depend on the mesh.", "Tunnelling between branches is in the conductivity, and is left out of the shares of the heat and of the medians.", "Wavevectors q are in the reciprocal axes of the conventional cell. After ≡ comes the shortest equivalent one.", "The values leave out spin–orbit coupling.", "The remaining notes are on the crystal's structure and ground state.", "In our tests on compounds of Rh, Ir, Pd, Pt or Au with oxygen or a halogen, the gap in r²SCAN was typically 30 to 50% narrower than HSE06's, which may itself be too wide."], "values": {"conductivity_W_per_m_K": 3.7, "conductivity_by_axis_W_per_m_K": {"a": 3.7, "b": 3.7, "c": 3.6}, "isotopically_pure_conductivity_W_per_m_K": 3.7, "conductivity_in_100_nm_grains_W_per_m_K": 2.0, "frequency_below_which_heat_is_carried_in_100_nm_grains_cm-1": {"50%": 34, "90%": 102}, "percent_of_heat_by_the_lowest_three_branches_in_100_nm_grains": 68, "lattice_thermal_diffusivity_mm2_per_s": 2.1, "isochoric_heat_capacity_MJ_per_m3_K": 1.77, "heat_carriers": {"median_free_path_nm": 75, "median_speed_km_per_s": 1.9, "median_lifetime_ps": 31, "percent_of_heat_capacity_that_carries_half_the_heat": 0.64}, "frequency_below_which_heat_is_carried_cm-1": {"50%": 29, "90%": 73}, "percent_of_heat_by_frequency_cm-1": {"0 to 20": 36, "20 to 40": 41, "40 to 60": 9, "60 to 80": 6, "80 to 100": 3, "100 to 120": 1, "over 120": 5}, "percent_of_heat_by_branch": {"1": 34, "2": 30, "3": 18, "4": 2, "5": 2, "6": 2, "7 to 54": 12}, "modes_that_carry_the_most_heat": [{"branch": 1, "at": "q = (1/3, 0, 0)", "equivalent_wavevectors": 6, "frequency_cm-1": 15, "speed_km_per_s": 2.4, "lifetime_ps": 130, "percent_of_heat": 12.5}, {"branch": 2, "at": "q = (1/3, 0, 0)", "equivalent_wavevectors": 6, "frequency_cm-1": 18, "speed_km_per_s": 2.6, "lifetime_ps": 80, "percent_of_heat": 9.7}, {"branch": 3, "at": "q = (1/3, 0, 0)", "equivalent_wavevectors": 6, "frequency_cm-1": 32, "speed_km_per_s": 3.2, "lifetime_ps": 27, "percent_of_heat": 4.8}, {"branch": 2, "at": "q = (1/3, 0, 1/9)", "equivalent_wavevectors": 6, "frequency_cm-1": 24, "speed_km_per_s": 2.1, "lifetime_ps": 55, "percent_of_heat": 3.6}, {"branch": 3, "at": "q = (1/3, 0, 1/9)", "equivalent_wavevectors": 6, "frequency_cm-1": 34, "speed_km_per_s": 2.9, "lifetime_ps": 26, "percent_of_heat": 3.1}, {"branch": 3, "at": "q = (0, 0, 1/9)", "equivalent_wavevectors": 2, "frequency_cm-1": 18, "speed_km_per_s": 3.0, "lifetime_ps": 100, "percent_of_heat": 3.0}, {"branch": 1, "at": "q = (0, 1/3, 1/9)", "equivalent_wavevectors": 6, "frequency_cm-1": 14, "speed_km_per_s": 1.4, "lifetime_ps": 90, "percent_of_heat": 2.6}, {"branch": 3, "at": "q = (0, 1/3, 1/9)", "equivalent_wavevectors": 6, "frequency_cm-1": 39, "speed_km_per_s": 2.8, "lifetime_ps": 22, "percent_of_heat": 2.4}], "heat_capacity_weighted_anharmonic_linewidth_percent_of_frequency": 1.1, "cubic_forces_at_classical_thermal_displacements_percent_of_harmonic": 15, "four_phonon_percent_of_heat_carrying_phonons_scattering": 9, "tunnelling_percent_of_conductivity": 5}, "structure": {"cell": {"a": 13.684, "c": 6.468}, "sites": [["Au", "18f", 0.0588, 0.4698, 0.1733], ["O", "18f", 0.0118, 0.5857, 0.1165], ["Cl", "18f", 0.0681, 0.1822, 0.8009]], "relaxed_in": "r²SCAN", "starting_structure": "a measured one from the Crystallography Open Database"}, "ground_state": {"method": "r²SCAN", "program": "dft", "energy_above_hull_meV_per_atom": 0, "magnetic_order": "none"}, "notes_on_the_results": {"notes": ["The conductivity would be 11% higher without four-phonon scattering, and unchanged in the relaxation-time approximation.", "Our own correction for the longest sound waves, which phono3py's mesh samples poorly, gives 19% of the conductivity.", "The grains' walls are taken to scatter every phonon. The conductivity in grains includes 0.16 W/(m K) of tunnelling, which was calculated again with the walls' scattering added to the modes' widths.", "Tunnelling isn't calculated again for the mean values without four-phonon scattering and with one isotope of each element, but is held at 0.19 W/(m K).", "By the fitted force constants, the lowest optical mode at Γ is 68 cm⁻¹, with 55% of its kinetic energy on Au and 39% on Cl; and the lowest mode of the waves that double the cell, at q = (0, 1/2, 1) ≡ (1/2, 1/2, 0), is 26 cm⁻¹, with 81% of its kinetic energy on Au and 12% on Cl. Under 40 cm⁻¹ the fit can be off by tens of cm⁻¹, and can hide a weak instability. A mode can be low because its atoms are heavy, so these shares needn't show which atom is held most loosely.", "A separate calculation of its harmonic spectrum, by frozen waves, found no imaginary mode at its own wavevectors."]}, "run_times": {"this_property": ["Drawing of randomly displaced supercells: 2 s on 4 vCPUs (Intel Xeon).", "r²SCAN single point, 78 runs: from 9 s (54 atoms, 6 k-points) to 47 s (90 atoms, 12 k-points) on 16 vCPUs (AMD EPYC), summing to 26 min.", "r²SCAN single point, 4 runs (54 atoms, 4 k-points): 20 to 27 s each on 4 vCPUs (AMD EPYC), summing to 88 s.", "r²SCAN DFPT permittivity and Born charges with their ground state (18 atoms, 80 k-points, further k-points of its own for the field's response): 20 s on 16 vCPUs (AMD EPYC).", "phono3py and FourPhonon, phonon Boltzmann transport with three-phonon scattering and randomly sampled four-phonon processes, after a fit of force constants to given forces (18 atoms, 243 three-phonon q-points): 2.8 min on 16 vCPUs (AMD EPYC).", "Together these used 8.0 vCPU-hours."]}}